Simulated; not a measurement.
{"formula": "Na6HgF12", "space_group": "R-3", "property": "magnetic ground state among collinear orders", "method": {"name": "r²SCAN", "program": "dft", "known_error": "On oxides and halides that come out as metals without a U in our tests, it told rightly whether a magnet has a net moment or is an antiferromagnet in 25 of 44, and gave moments to 32 of 38 that have no magnetic order. Its competing phases and elements may have used any of our builds. Put on one zero, their energies agreed within 0.13 meV per atom in nine of ten, but about one magnetic run in fifty ended in another state."}, "notes": ["The moments are spins alone, and a site's is that within a sphere whose radius is about 0.4 of its atom's shortest bond.", "A label such as F1 counts that element's sites, in the structure's order.", "The values with spin–orbit coupling rest on a further run, with no atom moved and the spins started along c. All the others leave it out.", "Without a U, r²SCAN can turn an insulating oxide or halide with moments into a metal.", "r²SCAN can give a metal moments that are too large, or that the real one lacks, and can choose the wrong order."], "caution": "Some of these results are doubtful; see the notes after them.", "structure": {"cell": {"a": 9.899, "c": 9.313}, "sites": [["Na", "18f", 0.0596, 0.2599, 0.6445], ["Hg", "3a", 0, 0, 0], ["F", "18f", 0.0523, 0.2023, 0.8889], ["F", "18f", 0.0583, 0.2383, 0.3959]], "relaxed_in": "r²SCAN", "starting_structure": "a calculated one from the Alexandria database"}, "values": {"magnetic_order": "ferromagnetic", "kind_of_order_is_decided_in_this_method": true, "net_moment_μB_per_formula_unit": 4.0, "magnetisation_T": 0.18, "site_moments_μB": {"Hg": 0.57, "F1": 0.23, "F2": 0.35}, "spin_polarisation_at_fermi_level_percent": -100, "whole_band_gap_of_the_insulating_spin_eV": 5.73, "with_spin_orbit": {"sizes_of_spin_moments_μB": {"Hg": 0.57, "F": {"from": 0.23, "to": 0.34}}, "net_spin_moment_μB_per_formula_unit": 3.97}, "without_it_on_the_same_k_points": {"sizes_of_spin_moments_μB": {"Hg": 0.57, "F": {"from": 0.23, "to": 0.35}}, "net_spin_moment_μB_per_formula_unit": 4.0}, "list_of_orders": [{"order": "parallel spins", "energy_meV_per_magnetic_atom": 0}, {"order": "spins opposed in all of the Hg–Hg pairs at 6.50 Å", "energy_meV_per_magnetic_atom": 93}, {"order": "spins opposed in 1/6 of the Hg–Hg pairs at 6.50 Å", "energy_meV_per_magnetic_atom": 199}, {"order": "spins opposed in 2/3 of the Hg–Hg pairs at 6.50 Å", "energy_meV_per_magnetic_atom": 397}]}, "ground_state": {"method": "r²SCAN", "program": "dft", "energy_above_hull_meV_per_atom": 51}, "notes_on_the_results": {"notes": ["By their coarse meshes of k-points, the list's energies can be several meV off.", "The polarisation is averaged over about 0.1 eV, and is negative since it favours the minority spin.", "This is the lowest state found from eight collinear starts. The list's distances and energies, per Hg, are from rougher runs with fewer k-points, on the structure relaxed from parallel spins. With the two compared states relaxed and with the full k-points, the best other state lies 82 meV per Hg higher. The list leaves out further states, from +411 up.", "The Hg ions lie on a symmetry axis and, by a rough count from the net moment, may have their d level partly filled. Uniform strains that split it led to no clearly lower state, but no run started from a Jahn–Teller distortion that alternates from ion to ion. So r²SCAN could have missed a gap that needs such a distortion, or an order of the orbitals or charges.", "The ground state's Fermi level lies about 0.2 eV above a gap of about 0.7 eV, with 1 electron between them for every 19 atoms. It is a half-metal, with its gap in the majority spin."]}}